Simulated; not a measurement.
{"formula": "HfB2", "space_group": "P6/mmm", "property": "the elastic constants, and the bulk, shear and Young's moduli", "method": {"name": "small strains, starting from the crystal as relaxed in vdW-DF3-opt2", "program": "VASP 6.6.1", "run_in": "vdW-DF3-opt2", "as_run": ["VASP strained the relaxed crystal, in vdW-DF3-opt2."], "in_general": "The cell is strained slightly along each independent direction, its atoms are relaxed, and the elastic constants are read from the stresses, in the ground state's own method and magnetic order. The moduli are Hill's means for a dense polycrystal at 0 K. They say how a perfect crystal gives at first, and nothing of when it yields or breaks. Our DFT code, VASP or ABINIT gives the forces and stresses, and our own scripts fit the constants to them. Outside our DFT code they also relax the atoms, and they correct VASP's stress for its cutoff."}, "notes": ["VASP strained the relaxed crystal, in vdW-DF3-opt2."], "structure": {"cell": {"a": 3.133, "c": 3.479}, "sites": [["Hf", "1a", 0, 0, 0], ["B", "2d", "1/3", "2/3", 0.5]], "relaxed_in": "vdW-DF3-opt2", "starting_structure": "a measured one from the Crystallography Open Database"}, "values": {"bulk_modulus_in_GPa": 260, "shear_modulus_in_GPa": 245, "Young's_modulus_in_GPa": 559}, "notes_on_the_results": {"notes": ["Elastic constants in GPa (atoms relaxed under strains of about 2%, x along a and y in the plane of a and b): C₁₁ = 605, C₁₂ = 70.9, C₁₃ = 134, C₃₃ = 458, C₄₄ = 267.", "A polycrystal, by Hill's mean: bulk modulus 260 GPa, shear modulus 245 GPa, Young's modulus 559 GPa, Poisson's ratio 0.14."]}, "run_times": {"this_calculation": ["The learned potential PET-OMat, finite-difference Hessian to precondition DFT's relaxation, 4 runs (3 atoms): 1 to 7 s each on 4 vCPUs (AMD EPYC), summing to 16 s.", "VASP, vdW-DF3-opt2 relaxation in a fixed cell for the elastic constants, 4 runs (3 atoms, 11,109 k-points): from 24 s (1 step) to 3.9 min (2 steps) on 16 vCPUs, summing to 8.2 min.", "Together these used 2.2 vCPU-hours."]}}